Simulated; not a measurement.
{"formula": "In6ReO12", "space_group": "R-3", "property": "refractive index and optical absorption", "method": {"name": "r²SCAN by independent particles, moved to HSE06's gap, without excitons, local fields, phonons or spin–orbit coupling", "program": "dft", "known_error": "We have no test on magnets, and in our tests on 54 other crystals with direct gaps over 1.2 eV, it missed the refractive index measured below the gap by 3% on average."}, "notes": ["Spin–orbit coupling, which is left out, may change the gap and this spectrum.", "The onsets share the error of HSE06's gap. In our one test on a magnet of a 4d or 5d metal HSE06's gap was about 2 eV wider than the measured one, and in 44 magnetic insulators of 3d metals it missed by 0.7 eV on average.", "The remaining notes are on the crystal's structure and ground state.", "The magnetic orders were compared without spin–orbit coupling, which is strong on Re, and can change which is lowest.", "r²SCAN can choose the wrong magnetic order, or give one to a crystal that really has none."], "caution": "Some of these results are doubtful; see the notes after them.", "values": {"refractive_index_at_long_wavelengths": 2.22, "electronic_permittivity": 4.95, "refractive_index_at_589_nm": 2.15, "refractive_index_at_589_nm_by_polarisation": {"across c": 2.22, "along c": 2.02}, "birefringence_at_long_wavelengths": 0.054, "birefringence_at_589_nm": 0.194, "abbe_number": null, "onset_of_direct_absorption_at_1_per_μm_eV": 1.57, "onset_above_band_gap_eV": 0.05, "onset_of_direct_absorption_at_10_per_μm_eV": 3.84, "direct_absorption_at_589_nm_per_μm": 3.8, "efficiency_of_an_ideal_solar_cell_0.5_μm_thick_by_direct_absorption_percent": 19.1}, "structure": {"cell": {"a": 9.528, "c": 8.928}, "sites": [["In", "18f", 0.0329, 0.2482, 0.645], ["Re", "3a", 0, 0, 0], ["O", "18f", 0.0155, 0.177, 0.8838], ["O", "18f", 0.0198, 0.2185, 0.3943]], "relaxed_in": "r²SCAN", "starting_structure": "a calculated one from the Materials Project"}, "ground_state": {"method": "r²SCAN", "program": "dft", "energy_above_hull_meV_per_atom": 43, "magnetic_order": "antiferromagnetic"}, "notes_on_the_results": {"notes": ["Every transition is moved up by 1.08 eV, which makes the least direct gap 1.56 eV, as in HSE06. The band gap in HSE06 is 1.52 eV, and without phonons nothing is absorbed between the two.", "The transition across r²SCAN's least direct gap is forbidden or nearly so: its Kane energy 2|p|²/m is under 0.01 eV. The first transition at that point whose mean Kane energy is 1 eV or more lies 2.32 eV higher.", "The polarisations' onsets lie close together: their spread, from where one reaches 1 per μm to where all do, is 0.03 eV.", "Up to 9 eV, the mean ε₂, smoothed, has peaks of 0.86 at 1.7 eV, 0.72 at 2.0 eV, 0.45 at 2.5 eV and 6.2 at 4.4 eV.", "Light of 589 nm lies above the direct gap, so the index there is the real part of a complex one, which we haven't tested and which can change fast with the wavelength. The mean index doesn't rise from 656 nm to 486, where it is 2.30 and 2.13, so it has no Abbe number.", "Sunlight (AM1.5G) offers 28.3 mA/cm² above the band gap of 1.52 eV, of which a film 500 nm thick on a mirror, with no reflection at its front, absorbs 17.1. With only the radiative loss of a perfect absorber with that gap, a film's efficiency would be 19.1%. That is as uncertain as the absorption near the edge.", "The shift exceeds the gap that it corrects, so the strength of the absorption near the edge is uncertain. Where that absorption is strong, the index is uncertain too, even at long wavelengths. In a magnet one shift for all transitions is crude, and those within an ion's own shell, which colour many such crystals, are missing. If p, d or f levels of Re form a band edge, spin–orbit coupling mixes them, which can brighten a weak or forbidden transition, though not one that parity forbids.", "HSE06 can hold up moments and open a false gap in a compound of a 4d or 5d metal that is really a metal, as many ruthenates and molybdates are.", "The remaining notes are on the crystal's structure and ground state.", "Without a U, the gap in r²SCAN of a compound with moments on an open d shell can be several times too narrow."]}, "run_times": {"this_property": ["HSE06 single point with band energies (38 atoms, 3×3×3 k-mesh, bands at 3 k-points, spin-polarised): 85 s on 32 vCPUs (AMD EPYC).", "r²SCAN single point with independent-particle optics, 2 runs (38 atoms, 80 k-points, spin-polarised): 41 s (1 k-point for the optics, 53 empty bands) and 25 min (115 empty bands) on 16 vCPUs (AMD EPYC).", "Together these used 7.6 vCPU-hours."]}}